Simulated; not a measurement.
{"formula": "La5RhAg2", "space_group": "Pnma", "property": "relaxed structure and formation energy", "method": {"name": "r²SCAN", "program": "dft", "known_error": "On alloys and other crystals with few anions or none in our tests, it missed measured formation enthalpies by 0.05 eV per atom and volumes by 1.5% on average. Its competing phases and elements may have used any of our builds. Put on one zero, their energies agreed within 0.13 meV per atom in nine of ten, but about one magnetic run in fifty ended in another state."}, "notes": ["A learned potential took the relaxation's first steps, and DFT finished it. No distortion of lower symmetry was looked for, except any that an order of spins or orbitals brings, so the crystal may be unstable against one.", "The hull is built from a list of measured and predicted phases of these elements, in the same method. Most of those were relaxed by a learned potential and then loosely by DFT, which in a few left the potential's cell as it was.", "In our tests the cohesive energies of 22 transition metals missed by 0.4 eV per atom on average, and a compound carries its elements' errors in proportion.", "The states at the Fermi level are averaged over about 0.1 eV.", "A label such as La1 counts that element's sites, in the structure's order.", "The formation energy is relative to double hcp La, fcc Rh and fcc Ag.", "Our list of phases has no other structure of this formula, so none was compared."], "structure": {"cell": {"a": 12.402, "b": 8.483, "c": 9.081}, "sites": [["La", "4c", 0.0167, 0.25, 0.057], ["La", "4c", 0.2132, 0.25, 0.3433], ["La", "4c", 0.295, 0.25, 0.8952], ["La", "8d", 0.0708, 0.0413, 0.68], ["Rh", "4c", 0.4884, 0.25, 0.0624], ["Ag", "8d", 0.1698, 0.5464, 0.091]], "relaxed_in": "r²SCAN", "before_relaxation": {"source": "a guess, made by putting other elements into another crystal's structure, and relaxing or resizing it with learned potentials", "space_group": "Pnma", "cell": {"a": 12.451, "b": 8.477, "c": 9.036}, "sites": [["La", "4c", 0.01, 0.25, 0.0395], ["La", "4c", 0.2024, 0.25, 0.3427], ["La", "4c", 0.3014, 0.25, 0.8862], ["La", "8d", 0.0721, 0.0313, 0.6838], ["Rh", "4c", 0.4931, 0.25, 0.0511], ["Ag", "8d", 0.171, 0.5345, 0.0852]]}}, "values": {"formation_energy_eV_per_atom": -0.379, "energy_above_hull_meV_per_atom": 0, "cohesive_energy_eV_per_atom": 4.23, "band_gap_eV": 0.0, "states_at_fermi_level_per_eV_per_atom": 1.06, "unenhanced_sommerfeld_coefficient_mJ_per_K2_per_mol_of_atoms": 2.49, "density_g_per_cm3": 7.04, "volume_Å3_per_atom": 29.85, "magnetic_order": "none", "dimensions_of_bonding": 3, "is_polar": false, "nearest_neighbours_Å": {"La–Rh": 2.79, "La–Ag": 3.17}, "neighbours": {"La1": "4 Ag (2 at 3.17 and 2 at 3.18 Å), 1 Rh at 3.47 Å and 7 La at 3.56 to 3.91 Å", "La2": "1 Rh at 2.92 Å, 4 Ag (2 at 3.19 and 2 at 3.44 Å) and 6 La at 3.56 to 3.95 Å", "La3": "1 Rh at 2.84 Å, 4 Ag (2 at 3.29 and 2 at 3.45 Å) and 7 La at 3.75 to 3.95 Å", "La4": "2 Rh at 2.79 and 3.00 Å (99° apart), 3 Ag (1 at 3.32, 1 at 3.64 and 1 at 4.00 Å) and 9 La at 3.54 to 3.95 Å", "Rh": "7 La (6 at 2.79 to 3.00 and 1 at 3.47 Å)", "Ag": "9 La at 3.17 to 4.00 Å and 1 Ag at 3.45 Å"}, "lowest_mixture_of_other_formulas": [{"formula": "La7Rh3", "space_group": "P6_3mc", "share_of_atoms": 0.417, "formation_energy_eV_per_atom": -0.572, "structure_is_from": "the Materials Project"}, {"formula": "LaAg", "space_group": "Pnma", "share_of_atoms": 0.333, "formation_energy_eV_per_atom": -0.268, "structure_is_by_analogy": true}, {"formula": "La2Ag", "space_group": "Pnma", "share_of_atoms": 0.25, "formation_energy_eV_per_atom": -0.181, "structure_is_by_analogy": true}], "energy_above_that_mixture_meV_per_atom": -6}, "notes_on_the_results": {"notes": ["The relaxed crystal is itself among the listed phases, one built by analogy with a form of La₅RhSb₂.", "No lower state came from starting with parallel or opposed spins."]}, "run_times": {"relaxation_and_ground_state": ["The learned potential PET-MAD, first guess at the structure, which DFT may not use (32 atoms): 12 s on 4 vCPUs (AMD EPYC).", "r²SCAN single point, 16 runs: from 27 s (32 atoms, 36 k-points, light settings) to 12 min (64 atoms, 24 k-points, spin-polarised, light settings) on 16 vCPUs (Intel Xeon), summing to 46 min.", "r²SCAN relaxation (32 atoms, 54 k-points, 8 steps): 2.3 min on 16 vCPUs (Intel Xeon).", "r²SCAN single point with band energies (32 atoms, 72 k-points, bands at 72 k-points): 3.2 min on 16 vCPUs (Intel Xeon).", "Together these used 14 vCPU-hours."]}}